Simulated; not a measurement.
{"formula": "Zr3Al4C6", "space_group": "R-3m", "property": "barrier to an atom's migration", "of": {"atom": "Al", "mechanism": "vacancy", "path": "the easiest"}, "method": {"name": "r²SCAN in a supercell, on paths from nudged elastic bands in the learned potential PET-MAD", "program": "The DFT code, with UPET 0.3.1 and ASE 3.30 for the paths"}, "notes": ["The barrier is the least energy, above the lowest form of one isolated vacancy, at which the hops that were found join into an endless path. The energy to make the vacancy, its binding to other defects, and zero-point motion are left out.", "The supercell has 91 atoms and repeats every 8.8 Å, with the crystal's lattice held. The vacancy is neutral, since the crystal is a metal.", "The potential's own figures and the size corrections come from structures that the learned potential PET-MAD relaxed and DFT didn't. The potential was trained on r²SCAN.", "Only hops between Al's own sites were tried, though in an alloy a path through another element's may be lower.", "Each energy has its own size correction, for the strain between the defect and its periodic copies, which the potential finds in a cell of 273 atoms.", "An element's sites are numbered in the order in which the structure lists them.", "The search follows a limited number of forms and hops, and can miss a lower path.", "Fixed settings of the search for hops, unless a run says otherwise: BFGS relaxes the defect's forms to 0.015 eV/Å or for 150 steps, whichever comes first. Each hop is first relaxed halfway along, in up to 5 of the roomiest ways past the atoms in between. Only hops that may bear on a barrier, and a few more, get a band, by one of those ways. Another way gets one only if its middle lies below that band's top, so a lower way can be missed. A band starts with 5 to 9 images between its ends, and has springs of 1 eV/Å² and the improved tangent. FIRE moves it to 0.3 eV/Å or for 25 steps, and then, with its top image climbing and looser limits for the others, to 0.04 eV/Å or for 80 steps. A band that passes a resting place is split there. A top image that hasn't settled is then moved on its own, by BFGS. A hop is given up if its ends relax to other places, if over 0.12 eV/Å is left on its top image, or if an atom jumps over 2.2 Å between images. In a larger cell BFGS relaxes each form and saddle to 0.01 eV/Å or for 110 steps, with a saddle kept from moving along its band. Any band still running 120 minutes into the search is stopped, and so is any relaxation at 180 minutes.", "Fixed settings of DFT's correction of a hop: it takes up to 10 quasi-Newton steps, which start from the potential's force constants and move no atom over 0.2 Å. They end once the next is predicted to change the energy by under 0.02 eV, or 0.06 after the last that is allowed, and that change is added. A saddle whose first forces reach 0.15 eV/Å (rms) is also tested by a step off it, if any step is left.", "The remaining notes are on the crystal's structure and ground state.", "A measured crystal that otherwise matches it is reported with a distortion to a lower symmetry, which the calculated one lacks."], "values": {"barrier_eV": 1.41, "path_crosses_the_crystal": "in the ab plane", "hops_calculated_in_DFT": [{"between": "Al2 and Al2", "length_Å": 3.34, "direction": "along a", "saddle_above_the_lowest_form_eV": 1.41}], "neighbours_of_the_moving_atom": {"at_the_limiting_saddle": "2 C at 1.96 to 1.99 Å, 2 more C at 2.40 to 2.48 Å and 1 Zr at 2.81 Å", "nearest_other_atom_there": "Al at 2.49 Å", "nearest_C_there_had_they_not_moved": "1.88 to 1.96 Å", "nearest_C_when_it_is_on_its_lattice_site": "4 at 1.94 to 2.13 Å"}, "size_correction_in_the_barrier_eV": -0.07, "by_the_learned_potential_alone": {"barrier_eV": 1.53, "energies_along_the_limiting_hop_without_size_correction_eV": [0.0, 0.52, 1.29, 1.6, 1.44, 1.56, 1.25, 0.49, 0.0], "limiting_hop_bows_by_Å": 0.7}}, "structure": {"cell": {"a": 3.34, "c": 49.188}, "sites": [["Zr", "3a", 0, 0, 0], ["Zr", "6c", 0, 0, 0.3885], ["Al", "6c", 0, 0, 0.148], ["Al", "6c", 0, 0, 0.2314], ["C", "6c", 0, 0, 0.0837], ["C", "6c", 0, 0, 0.192], ["C", "6c", 0, 0, 0.3055]], "relaxed_in": "r²SCAN", "starting_structure": "a measured one from the Crystallography Open Database"}, "ground_state": {"method": "r²SCAN", "program": "dft", "energy_above_hull_meV_per_atom": 33, "magnetic_order": "none"}, "notes_on_the_results": {"notes": ["As the potential relaxes it, without DFT, the vacancy is lowest at Al2. It is 0.96 eV higher at Al1.", "In the potential, and before any correction for the cell's size, the limiting hop has a resting place on the way, 0.16 eV below the saddle.", "On the potential's vacancy and saddle, r²SCAN found forces of 0.11 eV/Å (rms). Relaxing them in r²SCAN moved atoms by up to 0.06 Å. That took 1 step for the vacancy and 1 step for the saddle.", "Of 4 candidate hops, the potential has a finished band for 2. With no correction for the cell's size, it has the limiting hop's top at 1.60 eV. The lowest hop that this calculation left to the potential is one from Al2 to Al1, of 2.97 Å, with its top at 2.31 eV. Those with no finished band include one from Al1 to Al1, of 2.66 Å, whose roughly relaxed middle lies at 3.10 eV.", "No barrier is given for all three directions, since Al's sites don't join up in all three directions by hops of up to 6.3 Å, the longest that the search follows.", "In the supercell the potential has 1.60 eV for the saddle that limits its own easiest path, and on the same structures, with no atom moved, a second potential, PET-OMat, has 1.53 eV.", "The remaining notes are on the crystal's structure and ground state.", "The crystal's relaxation began in space group R3m with 13 atoms in the primitive cell, and ended within 0.03 Å of the higher symmetry of space group R-3m."]}, "run_times": {"this_property": ["The learned potential PET-MAD, relaxations and nudged elastic bands for a vacancy's hops, then single points of the smaller cell in PET-OMat (90 atoms, at least 2 paths, minima and saddles relaxed again with 272 atoms): 5.0 min on 16 vCPUs (AMD EPYC).", "The learned potential PET-MAD, finite-difference Hessian to precondition DFT's steps, 2 runs (90 atoms): 78 to 83 s each on 4 vCPUs (AMD EPYC).", "r²SCAN single point, 4 runs (90 atoms, 50 k-points): 44 s to 2.0 min each on 16 vCPUs (AMD EPYC), summing to 5.5 min.", "Together these used 3.0 vCPU-hours."]}}